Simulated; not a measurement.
{"reaction": "MoO2HCl → MoO2 + HCl", "what": "Reductive elimination of H–Cl from chlorohydridodioxomolybdenum, in the gas", "about": "Each species is calculated as one uncharged molecule in vacuum, in its lowest form found, whatever its form in a real solid, liquid or vapour. Molecules are chosen to fill series, and some have never been made.", "series": ["Reductive elimination of H–X from MoO2HX, in the gas"], "method": {"program": "The DFT code, in Gaussian basis sets, with all electrons and scalar relativity (X2C).", "structures": "Shapes, conformers and spins were searched with the learned potential OrbMol-v2. The lowest few of each spin were then relaxed in PBE0-D3(BJ), which also gave the harmonic vibrations. That used x2c-TZVPPall on C and H, and the energies' basis on other atoms.", "energies": "Single points on those structures, each with a search for lower electronic states, in x2c-TZVPPall (quadruple zeta from K on) with added diffuse functions, and with no counterpoise correction. Open shells are unrestricted, and so is a singlet where that lowers it. Each species has the spin that is lowest in ωB97M-V, which is the main method. ωB97M(2) is a double hybrid. Its second-order term can fail badly for a partly filled d shell, above all in the first row.", "CCSD(T)": "On restricted Hartree–Fock orbitals, in x2c-TZVPPall, plus MP2's change on going to x2c-QZVPPall with added diffuse functions. Hf to Hg instead have cc-pwCVTZ-PP and cc-pwCVQZ-PP, with core potentials. The valence is correlated, with any shells just under it, and the rest is frozen. It isn't extrapolated to a complete basis.", "thermal_terms": "An ideal gas at 1 bar, of rigid rotors with PBE0-D3(BJ)'s unscaled harmonic vibrations. The entropy of modes under about 100 cm⁻¹ is damped by Grimme's formula. Only one conformer counts, so entropies and free energies of floppy molecules are rough. All the methods share these terms, and the spin–orbit shift.", "charges_and_bond_orders": "Intrinsic charges and spin populations come from the DFT code's own form of intrinsic atomic orbitals, and bond orders are Wiberg–Mayer indices in similar orbitals.", "spin_orbit_coupling": "Its shift is that of self-consistent two-component PBE0, in a triple-zeta basis with spin–orbit core potentials on heavy atoms. A light degenerate radical has its first-order lowering instead, and a free F, Cl or Br atom has its hydride's shift plus that lowering (an atom's from the DFT code's built-in PBE atom)."}, "check_against_measurements": "This reaction counts as unchecked, as the check had too few cases like it. On 16 measured enthalpies of reductive elimination (of H2, CH4, SiH4 or a halogen, mostly from groups 13 and 14), ωB97M-V is off by a mean of 11 kJ/mol (3.7%), and passes the marks that were set beforehand.", "check_of_the_search": "Of 139 random reactions that were searched again, with 2.5 times the effort and other random starts, 0 of 263 species and 2 of 32 saddles came out over 4 kJ/mol lower. The largest fall in a barrier was 41 kJ/mol (13%). The reaction enthalpies moved by a mean of 0.1 kJ/mol (0.04%). That leaves out 1 whose repeat hadn't ended.", "doubts": ["Some of these results are doubtful; see the notes after them."], "products_less_reactants": {"enthalpy_at_298_K_kJ_per_mol": {"ωB97M-V": 300.0, "PBE0-D3(BJ)": 302.4, "r²SCAN-D4": 318.8, "ωB97M(2)": 314.9, "CCSD(T)": 309.0}, "agreement": "The 5 values agree on its sign. They span 19 kJ/mol, or 6% of ωB97M-V's.", "its_parts_kJ_per_mol": {"ωB97M-V electronic energy": 303.3, "spin–orbit shift": -0.4, "PBE0-D3(BJ) zero-point energy": -7.2, "heating to 298 K": 4.3}, "PBE0-D3(BJ)_entropy_at_298_K_J_per_mol_K": 148, "ωB97M-V_Gibbs_energy_at_1_bar_kJ_per_mol": {"298 K": 256, "500 K": 226, "700 K": 197}, "D3(BJ)_dispersion's_part_of_PBE0's_value_kJ_per_mol": 6.7}, "barrier": {"path": "One step, in the reactant's spin, in which a hydrogen moves from the centre to the ligand, which leaves. No other mechanism was searched, and one may be faster. No saddle in the product's spin was searched, nor the crossing to it, so the real rate may be higher or lower by powers of ten.", "search": "It's the lowest found in 16 tries with the learned potential OrbMol-v2, refined in PBE0-D3(BJ). It was followed downhill to both sides in PBE0-D3(BJ) too.", "check_against_measurements": "This reaction counts as unchecked, as the check had too few cases like it. A check on 9 measured activation energies (of β-hydride elimination from alkyls of B, Al and Ga, and of the decay of SiH4, Si2H6 and GeH4) missed its marks, as only 5 gave a saddle in PBE0. With ωB97M-V added for such saddles, 9 of the same cases give one, and ωB97M-V is off by a mean of 10 kJ/mol (6.3%), and most on Si2H6, whose saddle lies under its products. Its changes between like molecules are 83% off, and too few are clear for a verdict.", "notes": ["The saddle is a singlet, and leads to products of that spin or to their complex. Reaching the triplet product needs a change of spin, and a saddle in that spin may lie lower.", "In enthalpy the saddle lies below the separate products, so parting those takes more than this barrier."], "from_the_separate_reactants_to_the_saddle_without_tunnelling": {"enthalpy_at_298_K_kJ_per_mol": {"ωB97M-V": 254.9, "PBE0-D3(BJ)": 254.6, "r²SCAN-D4": 263.8, "ωB97M(2)": 271.8}, "agreement": "The 4 values agree on its sign. They span 17 kJ/mol, or 7% of ωB97M-V's.", "no_value": {"CCSD(T)": "A species has opposed spins, which this run wasn't set up to hold."}, "its_parts_kJ_per_mol": {"ωB97M-V electronic energy": 259.1, "spin–orbit shift": -0.3, "PBE0-D3(BJ) zero-point energy": -6.0, "heating to 298 K": 2.1}, "PBE0-D3(BJ)_entropy_at_298_K_J_per_mol_K": 18, "ωB97M-V_Gibbs_energy_at_1_bar_kJ_per_mol": {"298 K": 249, "500 K": 247, "700 K": 245}, "D3(BJ)_dispersion's_part_of_PBE0's_value_kJ_per_mol": 0.6}, "saddle_in_PBE0-D3(BJ)": {"imaginary_wavenumber_cm⁻¹": 499, "breaking": [{"bond": "Mo–H", "length_Å": 2.482, "order": 0.11}, {"bond": "Mo–Cl", "length_Å": 2.539, "order": 0.35}], "forming": [{"bond": "Cl–H", "length_Å": 1.32, "order": 0.81}], "moving_hydrogen's_intrinsic_charge_e": 0.23, "centre's_intrinsic_charge_e": 1.1, "atoms_Å": "Mo 0.000 0.000 0.000; O 0.701 -1.512 0.266; O 0.381 0.816 -1.428; H -0.315 1.419 2.012; Cl -1.546 1.041 1.724"}}, "rates": {"method": "Transition-state theory for this one path, with no tunnelling or recrossing. It's capped where the step or its reverse would outrun the collisions of hard spheres 5 Å across. No saddle in the product's spin was searched, nor the crossing to it, so the real rate may be higher or lower by powers of ten. It's the forward rate alone, in the high-pressure limit, so a small molecule at a reactor's pressure can be far slower, and a surface far faster. The rates aren't checked against measurements, and an error of 10 kJ/mol changes one 8-fold at 300 °C. The methods share their entropies, whose error can be tenfold too, and isn't in the spread.", "200 °C": {"log10_of_the_rate_per_s": {"ωB97M-V": -15.5, "PBE0-D3(BJ)": -15.8, "r²SCAN-D4": -17.6, "ωB97M(2)": -17.2}, "spread_across_methods_in_powers_of_ten": 2.1, "in_ωB97M-V": {"set_by": "the products' parting", "ΔH_kJ_per_mol": 299, "log10_of_the_prefactor_of_exp(−ΔH/RT)_per_s": 17.5}}, "300 °C": {"log10_of_the_rate_per_s": {"ωB97M-V": -9.8, "PBE0-D3(BJ)": -10.0, "r²SCAN-D4": -11.5, "ωB97M(2)": -11.2}, "spread_across_methods_in_powers_of_ten": 1.7, "in_ωB97M-V": {"set_by": "the products' parting", "ΔH_kJ_per_mol": 299, "log10_of_the_prefactor_of_exp(−ΔH/RT)_per_s": 17.4}}, "400 °C": {"log10_of_the_rate_per_s": {"ωB97M-V": -5.8, "PBE0-D3(BJ)": -6.0, "r²SCAN-D4": -7.2, "ωB97M(2)": -7.2}, "spread_across_methods_in_powers_of_ten": 1.4, "in_ωB97M-V": {"set_by": "the saddle", "ΔH_kJ_per_mol": 254, "log10_of_the_prefactor_of_exp(−ΔH/RT)_per_s": 13.8}}}, "species": [{"species": "MoO2HCl", "name": "chlorohydridodioxomolybdenum", "formula": "HClMoO2", "spin": "singlet", "starts_relaxed": {"by the learned potential": 16, "by DFT, until clearly higher": 3}, "in_PBE0-D3(BJ)": {"bonds_to_the_centre": [{"ligand": "O", "count": 2, "distances_Å": {"Mo–O": 1.662}, "bond_order": 1.9, "relaxed_force_constant_N_per_m": 875, "ligand's_intrinsic_charge_e": -0.47}, {"ligand": "H", "count": 1, "distances_Å": {"Mo–H": 1.708}, "bond_order": 0.77, "relaxed_force_constant_N_per_m": 221, "ligand's_intrinsic_charge_e": -0.22}, {"ligand": "Cl", "count": 1, "distances_Å": {"Mo–Cl": 2.247}, "bond_order": 0.85, "relaxed_force_constant_N_per_m": 279, "ligand's_intrinsic_charge_e": -0.35}], "angles_degrees": {"Cl–Mo–H": [111], "Cl–Mo–O": [114], "H–Mo–O": [104], "O–Mo–O": [108]}, "centre's_charge_e": {"intrinsic": 1.51, "Bader": 2.37}, "dipole_moment_D": 1.52, "highest_filled_level_eV": -9.89, "orbital_gap_eV": 6.08, "zero_point_energy_kJ_per_mol": 38.8, "entropy_at_298_K_J_per_mol_K": 315, "strongest_harmonic_infrared_bands_[cm⁻¹,km/mol]": [[446, 40], [615, 30], [1037, 204], [1076, 106], [1954, 87]], "atoms_Å": "Mo 0.000 0.000 0.000; O 0.552 -1.567 0.055; O 0.205 0.573 -1.546; H 1.135 0.879 0.925; Cl -2.080 0.265 0.806"}}, {"species": "MoO2", "name": "molybdenum dioxide", "formula": "MoO2", "spin": "triplet", "⟨S²⟩_in_ωB97M-V": 2.006, "spins_tried": ["singlet", "triplet"], "electronic_energies_of_other_low_spins_over_this_one_kJ_per_mol": {"broken-symmetry singlet (a mixture of spins, with ⟨S²⟩ = 0.99 in ωB97M-V)": {"ωB97M-V": 22.9, "PBE0-D3(BJ)": 24.5, "r²SCAN-D4": 19.2, "ωB97M(2)": 23.1}}, "starts_relaxed": {"by the learned potential": 14, "by DFT, until clearly higher": 6}, "in_PBE0-D3(BJ)": {"bonds_to_the_centre": [{"ligand": "O", "count": 2, "distances_Å": {"Mo–O": 1.682}, "bond_order": 1.94, "relaxed_force_constant_N_per_m": 772, "ligand's_intrinsic_charge_e": -0.58}], "angles_degrees": {"O–Mo–O": [115]}, "centre's_charge_e": {"intrinsic": 1.17, "Bader": 1.72}, "centre's_intrinsic_spin_population": 1.92, "dipole_moment_D": 4.49, "highest_filled_level_eV": -6.67, "orbital_gap_eV": 3.11, "zero_point_energy_kJ_per_mol": 13.7, "entropy_at_298_K_J_per_mol_K": 276, "strongest_harmonic_infrared_bands_[cm⁻¹,km/mol]": [[961, 318], [1026, 89]], "atoms_Å": "Mo 0.000 0.000 0.000; O -1.572 -0.449 0.397; O 0.808 -1.058 -1.028"}}, {"species": "HCl", "name": "hydrogen chloride", "formula": "HCl", "smiles": "Cl", "spin": "singlet"}], "notes_on_the_results": {"doubts": ["In ωB97M-V, the saddle is a mixture of spins (⟨S²⟩ is 0.91, against 0.00 for a pure singlet), and its energy isn't corrected for that.", "CCSD(T) is unsure for MoO2, whose T1 diagnostic is 0.040.", "CCSD(T) is unsure for the saddle, whose T1 diagnostic is 0.047."]}, "run_times": ["search over shapes, conformers and spins, with the learned potential OrbMol-v2, 3 runs (2 to 5 atoms): 9 to 28 s each on 4 vCPUs (AMD EPYC).", "PBE0-D3(BJ) relaxations and vibrations, in the DFT code, 3 runs (2 to 5 atoms): 4 to 287 s each on 4 vCPUs (AMD EPYC).", "single points in four functionals, with PBE0's charges and bond orders, in the DFT code, 5 runs (2 to 5 atoms): 8 to 53 s each on 4 vCPUs (AMD EPYC).", "PBE0 single points without and with spin–orbit coupling, in the DFT code, 4 runs (2 to 5 atoms): 3 to 31 s each on 4 vCPUs (AMD EPYC).", "CCSD(T) in a triple-zeta basis, and MP2 in a quadruple-zeta one, in the DFT code, 2 runs (5 atoms): 15 to 29 s each on 8 vCPUs (AMD EPYC).", "CCSD(T) in a triple-zeta basis, and MP2 in a quadruple-zeta one, in the DFT code, 2 runs (2 to 3 atoms): 3 to 60 s each on 4 vCPUs (AMD EPYC).", "search for the saddle point, with the learned potential OrbMol-v2 (5 atoms): 59 s on 4 vCPUs (AMD EPYC).", "PBE0-D3(BJ) saddle search and vibrations, in the DFT code (5 atoms): 350 s on 4 vCPUs (AMD EPYC)."]}